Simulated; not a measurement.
{"formula": "HfW2O8", "space_group": "P2_13", "property": "Pockels effect", "method": {"name": "r²SCAN perturbation theory for χ⁽²⁾, the Raman tensors, the Born charges and the vibrations at Γ, in a clamped cell at 0 K and at low optical frequency", "program": "The DFT code, with our own scripts for combining those by Veithen, Gonze and Ghosez's formula", "known_error": "In our tests on ten bulk crystals with gaps over 1.5 eV in r²SCAN, a main entry was typically 16% from the measured one and 0.6 to 1.3 times it, but three or four times off against films of AlN and GaN, and other entries were rougher."}, "notes": ["r is in Voigt's notation, with x, y and z along a, b and c. Symmetry gives the entries that aren't listed, and all change sign in the inverted crystal.", "Each largest value is over all polarisations of the light and directions of the field. The field's sense, which isn't given, is the one that makes r positive, and its parts' signs follow that.", "A field E changes the refractive index n by −n³rE/2.", "A direction in square brackets is a lattice vector's.", "The values leave out spin–orbit coupling.", "The remaining notes are on the crystal's structure and ground state.", "In a wide-gap oxide of Ti, V, Nb, Ta, Mo or W, the gap in r²SCAN is typically 0 to 15% below the measured edge of absorption, by our tests."], "caution": "Some of these results are doubtful; see the notes after them.", "values": {"largest_r_pm_per_V": 0.29, "largest_n3r_pm_per_V": 1.77, "largest_n3r_over_the_permittivity_along_the_field_pm_per_V": 0.17, "of_the_largest_r": {"light_polarised": "along [111]", "field": "along [111]", "electrons_part_pm_per_V": -0.21, "ions_part_pm_per_V": 0.51, "clamped_permittivity_along_the_field": 10.3, "vibrations_that_give_most": [{"frequency_cm-1": 756, "part_pm_per_V": 0.4, "kinetic_energy": "90% on O"}, {"frequency_cm-1": 94, "part_pm_per_V": 0.31, "kinetic_energy": "73% on W and 27% on O"}, {"frequency_cm-1": 915, "part_pm_per_V": 0.21, "kinetic_energy": "92% on O"}]}, "r_pm_per_V": {"r41": -0.26}, "electrons_parts_pm_per_V": {"r41": 0.18}, "ions_parts_pm_per_V": {"r41": -0.44}, "refractive_index": 1.819}, "structure": {"cell": {"a": 9.171}, "sites": [["Hf", "4a", 0.2515, 0.2515, 0.2515], ["W", "4a", 0.5913, 0.5913, 0.5913], ["W", "4a", 0.8509, 0.8509, 0.8509], ["O", "4a", 0.4834, 0.4834, 0.4834], ["O", "4a", 0.7418, 0.7418, 0.7418], ["O", "12b", 0.038, 0.8069, 0.8178], ["O", "12b", 0.0446, 0.3028, 0.188]], "relaxed_in": "r²SCAN", "starting_structure": "a calculated one from the Materials Project"}, "ground_state": {"method": "r²SCAN", "program": "dft", "energy_above_hull_meV_per_atom": 40, "magnetic_order": "none"}, "notes_on_the_results": {"notes": ["The electrons' response keeps r²SCAN's own gap, which is about 4.4 eV on its k-mesh, though a mesh can miss the band edges. The cell is clamped, as above its acoustic resonances, so the part that a piezoelectric strain adds is left out.", "An error of 0.06 eV/Å² in the force constants could change the largest r by up to about 0.06 pm/V.", "The product n³r is largest for about the same light and field as r.", "The ratio of n³r to the clamped permittivity along the field is largest for about the same light and field as r."]}, "run_times": {"this_property": ["r²SCAN DFPT Raman tensors and χ⁽²⁾ with their ground state (44 atoms, 2×2×2 k-mesh, further k-points of its own for the field's response): 3.5 min on 16 vCPUs (AMD EPYC).", "r²SCAN DFPT Γ-point phonons, permittivity and Born charges with their ground state (44 atoms, 3×3×3 k-mesh, further k-points of its own for the field's response): 4.9 min on 16 vCPUs (AMD EPYC).", "Together these used 2.2 vCPU-hours."]}}